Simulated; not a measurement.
{"formula": "HgCd2Se3", "space_group": "Cc", "property": "point defect", "of": {"defect": "interstitial Se"}, "method": {"name": "HSE06 supercell at one k-point, with the atoms held where r²SCAN+rVV10 left them after a search in PBEsol, and corrected for its size", "program": "VASP 6.6.1, with our DFT code for the band gap and the permittivities, and pydefect 0.10.1 for the correction", "known_error": "This sort of defect wasn't checked systematically, but donors' levels deeper than 0.1 eV were 0.3 eV from measured ones on average, and anion vacancies' 0.5 eV."}, "notes": ["Each charge's spin was chosen in PBEsol, at a k-point that splits degenerate levels, so a higher one may be the true one. Only its likeliest places were calculated, so a lower one may have been missed. Only the nearest neighbours are listed, so longer bonds may be left out.", "The remaining notes are on the crystal's structure and ground state.", "With spin–orbit coupling a gap in r²SCAN+rVV10 is usually too narrow, so it needn't be nearer the real one than the gap without."], "caution": "Some of these results are doubtful; see the notes after them.", "structure": {"cell": {"a": 7.488, "b": 12.97, "c": 7.495, "beta": 109.52}, "sites": [["Hg", "4a", 0, 0.0839, 0], ["Cd", "4a", 0.0005, 0.25, 0.5007], ["Cd", "4a", 0.4986, 0.083, 0.5007], ["Se", "4a", 0.3732, 0.4159, 0.1234], ["Se", "4a", 0.3744, 0.2486, 0.627], ["Se", "4a", 0.3773, 0.0836, 0.127]], "relaxed_in": "r²SCAN+rVV10", "starting_structure": "a calculated one from the Alexandria database"}, "values": {"host_band_gap_eV": 0.94, "stable_charges": [2, 1, 0], "transition_levels": [{"charges": "+2/+1", "above_valence_band_eV": 0.27, "below_conduction_band_eV": 0.66}, {"charges": "+1/0", "above_valence_band_eV": 0.4, "below_conduction_band_eV": 0.53}]}, "ground_state": {"method": "r²SCAN+rVV10", "program": "our DFT code", "energy_above_hull_meV_per_atom": 12, "magnetic_order": "none"}, "notes_on_the_results": {"notes": ["Charges from +2 to −2 were calculated, in a supercell of 48 atoms whose images lie 11.4 Å apart. There, at one mean-value k-point, away from Γ, VASP relaxed 16 defect structures with PBEsol, and then, with r²SCAN+rVV10, the best at each charge that the defect held. A relaxation stops, often at its first step in the second functional, once it is predicted to gain under 4 meV more in the first or 8 meV in the second, and that gain is counted. One that runs out of steps may have up to 50 meV left. The size correction (after Kumagai and Oba) uses a static permittivity of 12.6 to 13.7 by axis, from our DFT code's perturbation theory with r²SCAN. That functional gives this crystal a direct gap of only 0.48 eV, so the permittivity is a rough one, from a coarse k-mesh that avoids the points of high symmetry.", "VASP then ran HSE06 on three of the defect's structures and on the perfect cell, with the atoms held. Those are the states that were stable in r²SCAN or might become so, and the hybrid hasn't tested any other charge. The valence-band top is the perfect cell's highest level, moved by r²SCAN's step from its k-point to the true top, and the gap of 0.9 eV is HSE06's by our DFT code. These values leave out spin–orbit coupling, which narrows the ground state's gap by 0.10 eV.", "As the Fermi level rises through the gap, the defect's charge goes from +2 to +1, then 0. (+2/+1) lies 0.27 eV above the valence-band top and 0.66 eV below the conduction-band bottom. (+1/0) lies 0.40 eV above the valence-band top and 0.53 eV below the conduction-band bottom. No negative state was found to be stable in the gap.", "Counting from the valence-band top, the study from r²SCAN+rVV10's energies, in the same gap, has (+2/+1) at 0.21 eV; (+1/0) at 0.40 eV.", "At a charge of 0, it has 1 Se at 2.41 Å, 1 Hg at 2.59 Å and 1 Cd at 2.81 Å, and one Se atom has moved 1.2 Å away from it. At a charge of +1, with one unpaired electron and 83% of the atoms' spin on three Se, it has 2 Se at 2.40 to 2.77 Å and 1 Hg at 2.65 Å, and one Hg atom has moved 0.9 Å away from it. At a charge of +2, it has 3 Se at 2.49 to 2.71 Å and 2 Cd at 2.99 Å, and one Hg atom has moved 0.7 Å away from it.", "At a charge of −2 at least one starting structure didn't settle, or rearranged the whole cell, and is left out. That near the valence-band top, and at so high a charge, (+2/+1) may not lie in the gap at all, given the error of the correction for the cell's size.", "The charge +1 is stable by only 0.07 eV, which is within this method's error, so it may not be stable at all.", "The remaining notes are on the crystal's structure and ground state.", "In r²SCAN+rVV10, a gap as narrow as this crystal's is often half the real one, or less."]}, "run_times": {"this_property": ["Our DFT code, r²SCAN single point, 2 runs (12 atoms): 16 s (3×3×3 k-mesh) and 46 s (5×5×5 k-mesh) on 4 vCPUs (AMD EPYC).", "Our DFT code, r²SCAN single point with band energies (12 atoms, 84 k-points, bands at 136 k-points): 34 s on 16 vCPUs (AMD EPYC).", "Our DFT code, r²SCAN single point with band energies, 2 runs (12 atoms): 28 s (63 k-points, bands at 4 k-points) and 34 s (84 k-points, bands at 5 k-points) on 4 vCPUs (AMD EPYC).", "Our DFT code, HSE06 single point (12 atoms, 60 k-points): 2.1 min on 32 vCPUs (AMD EPYC).", "Our DFT code, r²SCAN DFPT permittivity and Born charges with their ground state (12 atoms, 3×3×3 k-mesh): 4.6 min on 16 vCPUs (AMD EPYC).", "Our DFT code, r²SCAN DFPT Γ-point phonons with their ground state (12 atoms, 3×3×3 k-mesh): 34 min on 16 vCPUs (AMD EPYC).", "pydefect, finite-size charge corrections, 16 runs: 2 to 3 s each on 4 vCPUs, summing to 35 s.", "Its runs, timed or not, include those on the perfect crystal, and the semilocal search for the defect's structures."]}}